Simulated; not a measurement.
{"formula": "Sc2Cu6Al", "space_group": "P-3m1", "property": "electric field gradients and quadrupole couplings", "method": {"name": "r²SCAN", "program": "dft", "known_error": "In our tests on 74 crystals, 83 quadrupole couplings of various elements lay typically 10% from the measured ones, and within 25% four times in five, though small ones can be far off."}, "notes": ["The gradients are for atoms at rest. Vzz is the tensor's principal value of largest size. A coupling is the size of eQVzz/h, for the isotope's tabulated quadrupole moment Q (Stone, IAEA, INDC(NDS)-0833, 2021)."], "caution": "Some of these results are doubtful; see the notes after them.", "values": {"sites": {"Sc": {"Vzz_1e21_V_per_m2": 0.3, "asymmetry": 0.01, "isotope": "45Sc", "quadrupole_coupling_size_MHz": 1.62, "highest_NQR_line_MHz": 0.346}, "Cu": {"Vzz_1e21_V_per_m2": 1.64, "asymmetry": 0.78, "Vzz_axis": "at right angles to c", "isotope": "63Cu", "quadrupole_coupling_size_MHz": 8.74, "highest_NQR_line_MHz": 4.79}, "Al": {"Vzz_1e21_V_per_m2": -0.11, "asymmetry": 0.19, "isotope": "27Al", "quadrupole_coupling_size_MHz": 0.394, "highest_NQR_line_MHz": 0.117}}}, "structure": {"cell": {"a": 5.174, "c": 5.61}, "sites": [["Sc", "2d", "1/3", "2/3", 0.146], ["Cu", "6i", 0.1765, 0.8235, 0.6645], ["Al", "1a", 0, 0, 0]], "relaxed_in": "r²SCAN", "starting_structure": "a calculated one from the Alexandria database"}, "ground_state": {"method": "r²SCAN", "program": "dft", "energy_above_hull_meV_per_atom": 74, "magnetic_order": "none"}, "notes_on_the_results": {"notes": ["By Löwdin's projections, Cu's d orbitals hold 9.74 electrons, and dxy + dx²−y² − (dxz + dyz)/2 − dz² is +0.01, with z along the axis of Vzz. These counts move charge from anions to cations, so they compare only between sites with like neighbours, and to about 0.03 electron. A positive imbalance makes Vzz more positive, but uneven p orbitals, which aren't counted, often outweigh it.", "At Sc and Al, a coarser mesh of k-points may change the gradient by up to a quarter, or by 0.04 × 10²¹ V/m² where it is small.", "The remaining notes are on the crystal's structure and ground state.", "The crystal's relaxation began in space group C2/m with 9 atoms in the primitive cell, and ended within 0.03 Å of the higher symmetry of space group P-3m1."]}, "run_times": {"this_property": ["r²SCAN single point with electric field gradients, 2 runs (9 atoms): 13 s (1,440 k-points) and 72 s (3,456 k-points) on 16 vCPUs.", "r²SCAN single point (9 atoms, 720 k-points): 33 s on 16 vCPUs (Intel Xeon).", "Together these used 31 vCPU-minutes."]}}